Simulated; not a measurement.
{"formula": "CaSn2O3", "space_group": "Pnma", "property": "orbital make-up of the electronic states", "method": {"name": "r²SCAN+rVV10, with Löwdin's projections of the states", "program": "our DFT code", "known_error": "In our tests on 61 crystals, our DFT code and VASP agreed within 0.05 eV on a centre and 1 point on a share nine times in ten, but another choice of orbitals often changes a share by 10 to 60% of itself, and typically moves a centre by 0.1 eV, or by 0.3 for an early metal's d and 0.7 for a metal's p."}, "notes": ["Our DFT code projects the states on free atoms' orbitals, made orthogonal by Löwdin's method, and our own script averages over energy, so counts and shares are approximate.", "A shell's centre is the mean energy of the middle 80% of its filled states, over all its element's atoms, and its marks are the means around their 10% and 90% points. Its count includes its share of the bonds, so a formally empty shell has one too.", "What a shell has below the lowest energy that is counted, as in the 2s bands of N, O and F, is left out, so its count can be short.", "Energies are from the valence-band top, and states are counted down to −12 eV, or −17 for Sn 5s. A shell may have gaps between its marks, so its centre is a mean and needn't be a level. Weight in a distant band can pull a mark far out, and the centre too.", "The shares of the highest filled and the lowest empty state are means over any states that are degenerate with them. Those within 0.3 eV can differ, since a flatter band nearby can outweigh that state.", "The rest of the states lies in shells that aren't named, such as most elements' outer s, or in no orbital, as between the atoms. Most metals' empty p shells aren't projected on, so their neighbours' counts and shares take in part of that weight.", "The empty d shell of Ca is projected on for the shares, and not for the counts.", "The d shell of Ca is wide enough to take in part of the neighbours' states, so its weight in the filled states can be too high.", "These states are calculated without spin–orbit coupling, which would split Sn 5p.", "The remaining notes are on the crystal's structure and ground state.", "The gap in r²SCAN+rVV10 is typically 20 to 30% too narrow, by our tests."], "structure": {"cell": {"a": 5.722, "b": 13.943, "c": 5.387}, "sites": [["Ca", "4c", 0.2269, 0.25, 0.0368], ["Sn", "8d", 0.2339, 0.6029, 0.0032], ["O", "4c", 0.3175, 0.25, 0.6193], ["O", "8d", 0.0074, 0.6429, 0.7196]], "relaxed_in": "r²SCAN+rVV10", "starting_structure": "a calculated one from the Open Quantum Materials Database"}, "values": {"filled_shells": {"Sn 5s": {"electrons_per_atom": 1.5, "centre_eV": -4.6, "lower_mark_eV": -8.0, "upper_mark_eV": -0.6}, "Sn 5p": {"electrons_per_atom": 1.4, "centre_eV": -3.05, "lower_mark_eV": -5.4, "upper_mark_eV": -0.7}, "O 2p": {"electrons_per_atom": 5.1, "centre_eV": -3.2, "lower_mark_eV": -6.0, "upper_mark_eV": -1.5}}, "shares_within_0.3_eV_of_the_valence_band_top_percent": {"O 2p": 37, "Sn 5s": 35, "Sn 5p": 24, "Ca 3d": 1, "the rest": 2}, "shares_within_0.3_eV_of_the_conduction_band_bottom_percent": {"Sn 5p": 66, "Ca 3d": 11, "O 2p": 8, "Sn 5s": 2, "the rest": 13}, "shares_of_the_highest_filled_state_percent": {"O 2p": 41, "Sn 5s": 40, "Sn 5p": 16, "Ca 3d": 1, "the rest": 2}, "shares_of_the_lowest_empty_state_percent": {"Sn 5p": 66, "Ca 3d": 11, "O 2p": 8, "Sn 5s": 2, "the rest": 13}}, "ground_state": {"method": "r²SCAN+rVV10", "program": "our DFT code", "energy_above_hull_meV_per_atom": 114, "magnetic_order": "none"}, "run_times": {"this_property": ["Our DFT code, r²SCAN+rVV10 single point with density of states, 2 runs (24 atoms, 75 k-points, 440-point k-mesh for the density of states): 43 to 46 s each on 16 vCPUs (AMD EPYC).", "Of these, the runs added for the analysis of the shells (methods run: r²SCAN+rVV10) used 11 vCPU-minutes.", "Of these, the runs added for the analysis of the band edges (methods run: r²SCAN+rVV10) used 12 vCPU-minutes.", "A calculation may also rest on runs that weren't added for it."]}}